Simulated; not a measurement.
{"material": "amorphous AlN", "defect": "O in place of N", "method": "These results are calculated by density functional theory, in the hybrid HSE06 unless a key names another functional. The film is modelled by 6 periodic cells, with no surface, which were chosen from 12 for a low energy and a wide gap. First the learned potential PET-MAD-S 1.6 quenched them from the melt at about 100 K/ps, with springs to keep hot anions from pairing. r²SCAN then aged each by keeping whichever of over 100 local disturbances lowered it, and r²SCAN+rVV10 relaxed it to zero stress. Plain r²SCAN then relaxed its atoms once more. Each site is a random N atom of a cell. The film only relaxes about the defect, and isn't melted or annealed with it, so an impurity that was there during growth may be bonded otherwise. Our plane-wave PAW DFT code relaxed each charge at fixed volume and spin, first in r²SCAN (500 eV) from distorted starts and from the neighbouring charges' structures, and then in HSE06 (450 eV) from the best of those, at the k-point (¼, ¼, ¼), with Γ too for the band edges. Spin–orbit coupling and zero-point motion are left out. Charged cells have Kumagai and Oba's correction, and vertical levels that of Gake et al., both in our own code, with the film's dielectric constants from perturbation theory in r²SCAN, at Γ in one to three of its cells.", "known_error": "In our tests, mostly on vacancies, H and main-group guests in oxides and nitrides, a site's thermodynamic level in HSE06 moved by 0.05 eV in VASP at the same structures (root mean square), by 0.2 in a cell four times as large, and by 0.2 with 60% more starts, which moved a mean of six sites by 0.1. Most hardly moved, and a few by 1 eV or more. Those starts moved HSE06's vertical levels by 0.4 eV, and formation energies in both HSE06 and r²SCAN by 0.2, apart from two sites in Si₃N₄. Where we compared them, HSE06's gaps of such cells lay from about 1.5 eV under measured ones (SiO₂ and AlN) to about 1 over (Nb₂O₅), so whether a level near an edge is in a real film's gap isn't settled.", "check_against_measurements": "We found no measured level of an identified defect in an amorphous nitride. In HSE06, eleven vertical levels in amorphous oxides were 0.9 eV from measured absorption, photoemission and detrapping energies (root mean square), which misses our bar of 0.6, though an absorption also has the attraction that these leave out. The error in a change was 1.2 eV, against 2.1 for predicting none. HSE06's thermodynamic levels in two silicate glasses failed against redox potentials in melts: under 80% of pairs were in order, and changes were worse than predicting none. A melt compensates each charge and these cells don't, and the errors follow the defect's charge, by about 1 eV for each unit.", "definitions": "A level is the Fermi level at which two relaxed charges are equal in energy, whatever barrier lies between them. A vertical level keeps the atoms of its first charge, and has no attraction between electron and hole. Each method's edges are its own highest filled and lowest empty levels of the same cell with nothing added. They can be tail states, and they and the film's own traps can lie on the miscoordinated atoms that a fast quench leaves. U is the level at which a charge gains an electron less that at which it loses one. It is given only at sites where every carrier is on or beside the defect, so its mean needn't be the difference of the mean levels. A carrier counts as spread if under about half of it lies in a sphere of 15 atoms' volume. So small a cell can't hold a shallow, hydrogen-like state. A state with no unpaired electron is spin-restricted. Each method has its own state of each charge, which is the lowest that it found, except that one with a spread carrier has to be 0.7 eV lower to count, and one with a carrier trapped elsewhere 0.5 eV. Charges that weren't tried can be lower, as the film itself can trap further carriers. A bond is any contact within 0.45 Å of the covalent radii's sum that no third atom bridges at over 80°. Formation energies have the Fermi level at the method's own valence edge, and exchange atoms with O₂ molecules and N₂ molecules. They leave out what the glass itself gained, where undoing the defect shows a gain. An atom's spin or share is that in its Voronoi cell.", "charges_tried": ["+1", "0", "−1"], "site": "4 of 6", "place_angstrom": [10.71, 7.64, 0.24], "bonds_of_the_N_that_was_there_in_r2scan": "Al at 1.86, Al at 1.92, Al at 1.94, Al at 1.96 Å", "the_host_cells_atoms_by_number_of_bonds_in_r2scan": {"Al": {"3": 1, "4": 46, "5": 7}, "N": {"3": 2, "4": 48, "5": 4}}, "structure_before_relaxing_made_from_the_r2scan_host": {"lattice_angstrom": [[10.64, 0.032, 0.076], [0.032, 10.43, -0.013], [0.077, -0.012, 10.576]], "positions_angstrom": {"Al1": [0.08, 3.07, 1.51], "Al2": [3.07, 3.38, 2.06], "Al3": [7.61, 7.32, 9.14], "Al4": [1.9, 0.42, 2.37], "Al5": [6.91, 9.7, 7.5], "Al6": [1.07, 4.01, 9.24], "Al7": [3.05, 5.89, 10.3], "Al8": [10.5, 1.34, 9.67], "Al9": [6.31, 9.8, 10.33], "Al10": [8.02, 2.43, 0.24], "Al11": [1.27, 5.25, 1.97], "Al12": [1.9, 6.52, 4.48], "Al13": [4.07, 3.33, 9.37], "Al14": [9.0, 4.56, 8.73], "Al15": [5.57, 10.04, 2.49], "Al16": [0.2, 6.33, 6.88], "Al17": [3.34, 9.03, 0.44], "Al18": [6.84, 1.03, 5.59], "Al19": [6.19, 1.98, 8.67], "Al20": [9.83, 1.32, 5.18], "Al21": [0.32, 9.42, 4.92], "Al22": [7.14, 7.57, 1.67], "Al23": [8.48, 9.58, 3.5], "Al24": [8.55, 4.41, 5.58], "Al25": [6.03, 8.56, 4.52], "Al26": [3.07, 5.5, 7.19], "Al27": [9.64, 6.77, 3.81], "Al28": [3.93, 2.73, 6.53], "Al29": [3.9, 0.07, 8.43], "Al30": [5.58, 2.26, 0.91], "Al31": [10.1, 0.77, 2.19], "Al32": [7.27, 4.97, 2.44], "Al33": [9.98, 9.31, 7.76], "Al34": [0.58, 8.18, 1.86], "Al35": [7.62, 2.28, 3.06], "Al36": [5.61, 3.94, 4.78], "Al37": [4.65, 7.67, 8.6], "Al38": [6.13, 4.9, 7.8], "Al39": [1.31, 8.48, 9.44], "Al40": [6.55, 5.11, 10.47], "Al41": [1.56, 1.09, 7.09], "Al42": [4.76, 6.52, 5.56], "Al43": [9.36, 9.02, 0.22], "Al44": [3.12, 8.49, 3.56], "Al45": [0.72, 3.85, 6.39], "Al46": [4.42, 5.67, 2.53], "Al47": [8.21, 7.48, 5.93], "Al48": [4.45, 10.44, 5.56], "Al49": [2.36, 1.4, 10.29], "Al50": [4.65, 2.03, 3.53], "Al51": [9.65, 6.08, 0.57], "Al52": [1.67, 2.32, 4.13], "Al53": [2.36, 8.47, 6.65], "Al54": [8.63, 2.49, 7.47], "N55": [3.01, 5.25, 1.38], "N56": [9.71, 9.47, 2.03], "N57": [10.6, 0.18, 6.51], "N58": [4.95, 9.48, 0.95], "N59": [7.79, 4.22, 7.28], "N60": [4.72, 4.62, 6.38], "N61": [1.64, 5.47, 5.97], "N62": [10.68, 4.83, 8.02], "N63": [0.83, 1.36, 0.94], "N64": [3.75, 7.24, 6.98], "N65": [3.74, 6.7, 3.94], "N66": [1.8, 8.37, 4.89], "N67": [5.96, 6.11, 1.59], "N68": [8.29, 8.37, 7.62], "N69": [3.0, 1.65, 3.05], "N70": [4.53, 3.91, 3.27], "N71": [0.29, 4.58, 0.42], "N72": [9.78, 2.97, 5.95], "N73": [6.18, 9.81, 5.86], "N74": [5.14, 1.95, 5.31], "N75": [9.07, 2.22, 1.83], "N76": [2.22, 9.07, 2.0], "N77": [7.67, 8.48, 10.61], "N78": [9.43, 6.05, 5.59], "N79": [1.22, 3.64, 2.88], "N80": [6.49, 6.97, 5.33], "N81": [6.93, 3.66, 1.12], "N82": [2.08, 2.57, 5.98], "N83": [2.85, 4.7, 8.9], "N84": [5.98, 6.44, 8.87], "N85": [4.34, 1.9, 8.16], "N86": [7.38, 3.95, 4.11], "N87": [0.79, 7.99, 7.64], "N88": [1.35, 2.11, 8.81], "N89": [9.18, 2.68, 9.31], "N90": [6.01, 1.41, 2.54], "N91": [8.37, 5.76, 9.91], "N92": [7.35, 1.2, 7.38], "N93": [10.2, 10.01, 9.45], "N94": [0.72, 6.65, 3.0], "N95": [8.64, 6.3, 2.25], "N96": [5.84, 3.79, 9.25], "N97": [2.64, 10.11, 9.72], "N98": [5.47, 9.42, 8.65], "N99": [0.48, 0.73, 3.77], "N100": [3.13, 7.59, 9.82], "N101": [6.7, 1.21, 10.29], "N102": [3.04, 10.24, 6.79], "N103": [3.68, 2.52, 0.43], "N104": [9.35, 8.5, 4.69], "N105": [8.22, 0.94, 4.32], "N106": [6.93, 8.87, 2.96], "N107": [4.47, 9.58, 3.95], "O108": [10.71, 7.64, 0.24]}}, "gap_in_hse06_ev": 3.6, "gap_in_r2scan_ev": 2.86, "levels": [{"charges": "+1/0", "above_valence_edge_in_hse06_ev": 3.39, "below_conduction_edge_in_hse06_ev": 0.21, "above_valence_edge_in_r2scan_ev": 2.72, "notes_on_hse06": ["Here a carrier lies mainly on the film's atoms beyond the defect's first neighbours at charge 0, in a trap that the film has anyway or that the defect made."]}, {"charges": "0/−1", "above_valence_edge_in_hse06_ev": 2.99, "below_conduction_edge_in_hse06_ev": 0.61, "above_valence_edge_in_r2scan_ev": 2.45, "notes_on_hse06": ["Here a carrier lies mainly on the film's atoms beyond the defect's first neighbours at charge 0 and −1, in a trap that the film has anyway or that the defect made."]}, {"charges": "+1/−1", "above_valence_edge_in_hse06_ev": 3.19, "below_conduction_edge_in_hse06_ev": 0.41, "above_valence_edge_in_r2scan_ev": 2.59, "notes_on_hse06": ["Here a carrier lies mainly on the film's atoms beyond the defect's first neighbours at charge −1, in a trap that the film has anyway or that the defect made."]}], "gained_by_the_glass_itself_in_hse06_ev": 0.15, "gained_by_the_glass_itself_in_r2scan_ev": 0.15, "states_in_hse06": [{"charge": "+1", "unpaired_electrons": 0, "lowest_of_the_charges_tried_at_fermi_levels": "below 3.19 eV", "formation_energy_in_hse06_ev": -4.55, "formation_energy_in_r2scan_ev": -3.95, "correction_included_in_hse06_ev": 0.19, "bonds_of_the_added_O": "Al at 1.85, Al at 1.90, Al at 1.95 Å", "unpaired_electrons_tried_in_either_method": [0], "starts": {"HSE06": 1, "r²SCAN": 8}, "largest_force_ev_per_angstrom": 0.025, "relaxed_positions_of_atoms_that_moved_over_0.15_angstrom": {"Al22": [6.52, 7.88, 1.45], "Al39": [1.41, 8.67, 9.37], "Al51": [9.58, 5.95, 0.66], "N58": [5.11, 9.19, 0.99], "N93": [10.35, 9.89, 9.51], "N95": [8.86, 5.97, 2.36], "O108": [10.61, 7.59, 0.38]}}, {"charge": "0", "unpaired_electrons": 1, "carriers": "some trapped elsewhere in the film", "formation_energy_in_hse06_ev": -1.16, "formation_energy_in_r2scan_ev": -1.22, "bonds_of_the_added_O": "Al at 1.84, Al at 1.94, Al at 2.02, Al at 2.30 Å", "atoms_with_most_spin": [{"atom": "Al8", "spin": 0.19, "from_the_added_atom_angstrom": 4.3, "bonds": "N at 1.88, N at 1.92, N at 1.96, N at 2.15 Å"}, {"atom": "Al10", "spin": 0.14, "from_the_added_atom_angstrom": 5.7, "bonds": "N at 1.90, N at 1.92, N at 1.96, N at 1.96 Å"}, {"atom": "Al43", "spin": 0.12, "from_the_added_atom_angstrom": 2.0, "bonds": "N at 1.84, N at 1.87, N at 1.88, O at 2.02 Å"}], "unpaired_electrons_tried_in_either_method": [1], "starts": {"HSE06": 3, "r²SCAN": 22}, "largest_force_ev_per_angstrom": 0.017, "relaxed_positions_of_atoms_that_moved_over_0.15_angstrom": {"Al8": [10.44, 1.26, 9.78], "Al22": [6.55, 7.88, 1.45], "Al39": [1.4, 8.65, 9.36], "N58": [5.11, 9.17, 1.0], "N75": [9.08, 2.34, 1.96], "N93": [10.44, 9.84, 9.45], "N95": [8.87, 5.98, 2.35], "O108": [10.62, 7.6, 0.37]}}, {"charge": "−1", "unpaired_electrons": 0, "carriers": "some trapped elsewhere in the film", "lowest_of_the_charges_tried_at_fermi_levels": "above 3.19 eV", "formation_energy_in_hse06_ev": 1.83, "formation_energy_in_r2scan_ev": 1.23, "correction_included_in_hse06_ev": 0.25, "bonds_of_the_added_O": "Al at 1.81, Al at 1.95, Al at 1.96 Å", "trapped_pairs": [{"what": "a pair of electrons", "mainly_on": [{"atom": "Al43", "share": 0.2, "from_the_added_atom_angstrom": 2.9, "bonds": "N at 1.85, N at 1.89, N at 1.92 Å"}, {"atom": "Al10", "share": 0.12, "from_the_added_atom_angstrom": 5.9, "bonds": "N at 1.93, N at 1.98, N at 2.00, N at 2.02 Å"}]}], "other_minima": [{"uncorrected_energy_over_this_in_hse06_ev": 0.91, "unpaired_electrons": 2}], "unpaired_electrons_tried_in_either_method": [0, 2], "starts": {"HSE06": 3, "r²SCAN": 35}, "largest_force_ev_per_angstrom": 0.024, "relaxed_positions_of_atoms_that_moved_over_0.15_angstrom": {"Al8": [10.43, 1.24, 9.79], "Al10": [8.11, 2.18, 0.32], "Al22": [6.55, 7.89, 1.44], "Al31": [9.97, 0.81, 1.99], "Al43": [9.07, 9.63, 0.24], "N58": [5.09, 9.15, 1.02], "N75": [9.11, 2.41, 2.05], "N93": [10.44, 9.8, 9.45], "N95": [8.92, 5.99, 2.32], "N97": [2.78, 10.18, 9.82], "N101": [6.55, 1.23, 10.28], "O108": [10.94, 7.44, 0.32]}}]}